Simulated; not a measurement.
{"series": "Rh(CH2CHCH2)* → Rh* + CH2CHCH2*, on the clean faces of conductors", "what_changes": "the face", "about": "These values are gathered from the members' own records, and the series may have further members that aren't given here. A pair of members is compared in the methods that have both. The methods disagree on it if two put it in opposite orders, each by more than any stated margin, and it's otherwise too close to tell if one is within that margin. Signs are counted likewise. A percentage is null where the mean size is within the margin. Agreement between methods doesn't show that they're right.", "quantities": [{"quantity": "the reaction's energy, in eV", "methods_and_checks": ["Plane-wave PAW DFT. rev-vdW-DF2 made the structures and vibrations, from starts that learned potentials proposed, and r²SCAN+rVV10, optB88-vdW and RPBE are single points on those structures. optB88-vdW is close kin to rev-vdW-DF2, so their agreement shows little, and RPBE has no dispersion, so it binds large fragments too weakly. A star marks what is adsorbed. Each fragment is alone in its cell on a clean face, where a film that grows is crowded and rough. Energies are electronic, with no zero-point energy unless they say so. Against 9 binding energies of H, O and small molecules on Ru, Rh and Ir, derived from measurements, the mean absolute error was 0.33 eV (29% of the mean size) in rev-vdW-DF2, 0.49 (43%) in r²SCAN+rVV10, 0.33 (29%) in optB88-vdW and 0.29 (25%) in RPBE. In rev-vdW-DF2, all of them were too strong. RPBE's error is mostly that of NH₃ and two alkanes, which it binds too weakly or not at all. In rev-vdW-DF2, 7 differences between them of over 0.2 eV (0.61 on average) were 25% off, and 100% had the right sign. So rev-vdW-DF2 missed our pass mark (0.2 eV and 25%, with differences under 50% off and 85% right in sign). Trends between faces are barely tested. No measured case had a halogen, a precursor or a large ligand, or was on Mo or a compound. In all 26 whole reactions that were checked against tabulated enthalpies (of metal halides, carbonyls and RuO₄), all four methods put the way from the gaseous precursor to the film too far uphill, by a mean 1.6 to 1.9 eV a molecule (47% to 57% of the mean size). Their spread doesn't show this error, and how it's shared among the steps is unknown."], "members": [{"member": "MnP-type RhSi(011)", "rev-vdW-DF2": 0.77, "r²SCAN+rVV10": 0.86, "optB88-vdW": 0.7, "RPBE": 0.77}, {"member": "Rh(100)", "rev-vdW-DF2": -0.09, "r²SCAN+rVV10": -0.12, "optB88-vdW": -0.08, "RPBE": -0.03}, {"member": "Rh(111)", "rev-vdW-DF2": 0.16, "r²SCAN+rVV10": 0.1, "optB88-vdW": 0.17, "RPBE": 0.56}, {"member": "Rh(211)", "rev-vdW-DF2": -0.13, "r²SCAN+rVV10": -0.11, "optB88-vdW": -0.18, "RPBE": -0.23}, {"member": "RhAl(110)", "rev-vdW-DF2": 0.28, "r²SCAN+rVV10": 0.32, "optB88-vdW": 0.31, "RPBE": 0.49}], "agreement": {"margin": 0.05, "all methods but RPBE": {"on_each_member's_sign": {"agree": 5, "disagree": 0}, "on_each_pair's_order": {"agree": 9, "disagree": 0, "too_close_to_tell": 1}}, "all methods": {"on_each_member's_sign": {"agree": 4, "disagree": 0, "too_close_to_tell": 1}, "on_each_pair's_order": {"agree": 8, "disagree": 1, "too_close_to_tell": 1}}, "r²SCAN+rVV10 against rev-vdW-DF2": {"on_each_member's_sign": {"agree": 5, "disagree": 0}, "on_each_pair's_order": {"agree": 9, "disagree": 0, "too_close_to_tell": 1}, "mean_difference": 0.012, "mean_absolute_difference_as_percent_of_the_mean_size": 16.8, "mean_absolute_difference_in_changes_between_members_as_percent_of_their_mean_size": 17.1}, "optB88-vdW against rev-vdW-DF2": {"on_each_member's_sign": {"agree": 5, "disagree": 0}, "on_each_pair's_order": {"agree": 9, "disagree": 0, "too_close_to_tell": 1}, "mean_difference": -0.014, "mean_absolute_difference_as_percent_of_the_mean_size": 11.9, "mean_absolute_difference_in_changes_between_members_as_percent_of_their_mean_size": 12.0}, "RPBE against rev-vdW-DF2": {"on_each_member's_sign": {"agree": 4, "disagree": 0, "too_close_to_tell": 1}, "on_each_pair's_order": {"agree": 8, "disagree": 1, "too_close_to_tell": 1}, "mean_difference": 0.114, "mean_absolute_difference_as_percent_of_the_mean_size": 53.8, "mean_absolute_difference_in_changes_between_members_as_percent_of_their_mean_size": 55.8}}}, {"quantity": "the barrier, as the rise from the reactants to the highest of them, the top and the products, in eV", "methods_and_checks": ["Plane-wave PAW DFT. rev-vdW-DF2 made the structures and vibrations, from starts that learned potentials proposed, and r²SCAN+rVV10, optB88-vdW and RPBE are single points on those structures. optB88-vdW is close kin to rev-vdW-DF2, so their agreement shows little, and RPBE has no dispersion, so it binds large fragments too weakly. A star marks what is adsorbed. Each fragment is alone in its cell on a clean face, where a film that grows is crowded and rough. Energies are electronic, with no zero-point energy unless they say so. Against 15 barriers of small molecules on Ru, Rh, Ir and NiAl, derived from measurements (three are those of functionals that match molecular beams, one of them RPBE), the mean absolute error was 0.41 eV (46% of the mean size) in rev-vdW-DF2, 0.50 (55%) in r²SCAN+rVV10, 0.35 (39%) in optB88-vdW and 0.16 (18%) in RPBE. On average rev-vdW-DF2 put the 7 from the gas 0.56 eV (77%) too low, the 5 splittings on the surface 0.29 eV (31%) too low and the 3 recombinations 0.28 eV (22%) too high. In rev-vdW-DF2, 29 differences between them of over 0.2 eV (0.87 on average) were 58% off, and 86% had the right sign. So rev-vdW-DF2 missed our pass mark (0.2 eV and 25%, with differences under 50% off and 85% right in sign). RPBE met it. Trends between faces are barely tested. No measured case had a halogen, a precursor or a large ligand, or was on Mo or a silicide. In all 26 whole reactions that were checked against tabulated enthalpies (of metal halides, carbonyls and RuO₄), all four methods put the way from the gaseous precursor to the film too far uphill, by a mean 1.6 to 1.9 eV a molecule (47% to 57% of the mean size). Their spread doesn't show this error, and how it's shared among the steps is unknown."], "members": [{"member": "MnP-type RhSi(011)", "note": "In DFT a rough band between a minimum of the reactants and one of the products showed no saddle above both, so the top is the highest minimum on it.", "rev-vdW-DF2": 1.04, "r²SCAN+rVV10": 1.14, "optB88-vdW": 0.99, "RPBE": 1.18}, {"member": "Rh(100)", "note": "The Rh–C distance is already 2.61 Å in the minimum before this saddle, which is past what counts as a bond. ", "rev-vdW-DF2": 0.22, "r²SCAN+rVV10": 0.18, "optB88-vdW": 0.24, "RPBE": 0.35}, {"member": "Rh(111)", "rev-vdW-DF2": 0.38, "r²SCAN+rVV10": 0.34, "optB88-vdW": 0.41, "RPBE": 0.82}, {"member": "Rh(211)", "note": "In DFT a rough band between a minimum of the reactants and one of the products showed no saddle above both, so the top is the highest minimum on it.", "rev-vdW-DF2": 0.05, "r²SCAN+rVV10": 0.08, "optB88-vdW": 0.0, "RPBE": 0.0}, {"member": "RhAl(110)", "rev-vdW-DF2": 1.02, "r²SCAN+rVV10": 1.06, "optB88-vdW": 1.02, "RPBE": 1.31}], "agreement": {"margin": 0.05, "all methods but RPBE": {"on_each_member's_sign": {"agree": 4, "disagree": 0, "too_close_to_tell": 1}, "on_each_pair's_order": {"agree": 9, "disagree": 0, "too_close_to_tell": 1}}, "all methods": {"on_each_member's_sign": {"agree": 4, "disagree": 0, "too_close_to_tell": 1}, "on_each_pair's_order": {"agree": 9, "disagree": 1}}, "r²SCAN+rVV10 against rev-vdW-DF2": {"on_each_member's_sign": {"agree": 4, "disagree": 0, "too_close_to_tell": 1}, "on_each_pair's_order": {"agree": 9, "disagree": 0, "too_close_to_tell": 1}, "mean_difference": 0.018, "mean_absolute_difference_as_percent_of_the_mean_size": 9.2, "mean_absolute_difference_in_changes_between_members_as_percent_of_their_mean_size": 12.9}, "optB88-vdW against rev-vdW-DF2": {"on_each_member's_sign": {"agree": 4, "disagree": 0, "too_close_to_tell": 1}, "on_each_pair's_order": {"agree": 9, "disagree": 0, "too_close_to_tell": 1}, "mean_difference": -0.01, "mean_absolute_difference_as_percent_of_the_mean_size": 5.5, "mean_absolute_difference_in_changes_between_members_as_percent_of_their_mean_size": 8.3}, "RPBE against rev-vdW-DF2": {"on_each_member's_sign": {"agree": 4, "disagree": 0, "too_close_to_tell": 1}, "on_each_pair's_order": {"agree": 9, "disagree": 0, "too_close_to_tell": 1}, "mean_difference": 0.19, "mean_absolute_difference_as_percent_of_the_mean_size": 38.7, "mean_absolute_difference_in_changes_between_members_as_percent_of_their_mean_size": 41.0}}}]}